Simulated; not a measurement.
{"formula": "Cu2BeGeSe4", "space_group": "I-42m", "property": "surface energy and work function", "of": {"face": "(1 0 1)", "termination": "half a plane of Be, with Se at 0.56 Å beneath it as cut"}, "method": {"name": "r²SCAN on a slab", "program": "dft", "known_error": "In our r²SCAN tests, work functions were 0.2 eV too low on average and up to 0.7 (37 faces of 16 crystals), and five elements' mean surface energies within 21% of measurement; compounds' are untested."}, "notes": ["The surface stress is rough: in our test on one face of a metal, it went from 0.8 to 1.9 N/m with the mesh and the thickness.", "The cut leaves half of one plane on each side, and a face that ends in a whole plane can have very different values.", "The cut breaks 6.0 Be–Se (2.27 Å) and 6.0 Cu–Se (2.38 Å) bonds per nm², for the two new faces together.", "The slab is bare and stoichiometric. A learned potential (PET-OMat) chose its cut and starting positions, from which r²SCAN relaxed it. A reconstruction may have been missed, and no other thickness was tried.", "The remaining notes are on the crystal's structure and ground state.", "r²SCAN puts Cu's and Ag's filled d levels too high, so such a compound's gap is typically 0.6 to 1.1 eV too narrow, and can close."], "caution": "Some of these results are doubtful; see the notes after them.", "values": {"surface_energy_J_per_m2": 0.54, "work_function_eV": null, "tensile_surface_stress_averaged_over_directions_N_per_m": -0.6, "outer_atoms_move_out_from_slab_middle_A": {"Be": -2.07}}, "structure": {"cell": {"a": 5.382, "c": 11.213}, "sites": [["Cu", "4d", 0, 0.5, 0.25], ["Be", "2a", 0, 0, 0], ["Ge", "2b", 0, 0, 0.5], ["Se", "8i", 0.238, 0.238, 0.1225]], "relaxed_in": "r²SCAN", "starting_structure": "a calculated one, made by putting other elements into a structure from the Materials Project or the Crystallography Open Database and relaxing it with the learned potential PET-OMat", "slab": {"atoms": 48, "thickness_A": 14.6, "surface_cell": {"a": 5.38, "b": 12.44, "gamma": 90.0}}}, "ground_state": {"method": "r²SCAN", "program": "dft", "energy_above_hull_meV_per_atom": 36, "magnetic_order": "none"}, "notes_on_the_results": {"notes": ["The crystal has next to no gap, but the slab has one of 0.73 eV, and its Fermi level is taken at the middle of that. So its levels are unreliable, and aren't given as values.", "Relaxing forms new Be–Se bonds of 2.35 Å in place of severed ones.", "It moves Be atoms by up to 2.1 Å, so the values are of a face that has rearranged, and may no longer end as it was cut."]}, "run_times": {"this_property": ["The learned potential PET-OMat, first guess at the structure, which DFT may not use (8 atoms): 8 s on 4 vCPUs (Intel Xeon).", "The learned potential PET-OMat, screening and relaxations of candidate slabs, 3 runs (at most 112 atoms): from 43 s (1 face) to 4.0 min (13 faces) on 16 vCPUs, summing to 5.8 min.", "r²SCAN relaxation in a fixed cell (24 atoms, 36 k-points, cell with vacuum, 5 steps): 1.8 min on 4 vCPUs (AMD EPYC 9R45).", "r²SCAN single point, 3 runs: from 1.7 min (8 atoms, 1,152 k-points) to 2.2 min (8 atoms, 1,452 k-points) on 4 vCPUs, summing to 5.8 min.", "r²SCAN relaxation in a fixed cell, 2 runs (cell with vacuum): 60 s (24 atoms, 49 k-points, 5 steps) and 1.8 min (48 atoms, 21 k-points, 7 steps) on 16 vCPUs (Intel Xeon).", "r²SCAN single point, 3 runs: from 66 s (24 atoms, 121 k-points, cell with vacuum) to 2.5 min (48 atoms, 55 k-points, cell with vacuum) on 16 vCPUs (Intel Xeon), summing to 5.2 min.", "r²SCAN single point with band energies, 2 runs (cell with vacuum): 94 s (24 atoms, 121 k-points, bands at 28 k-points) and 1.9 min (48 atoms, 55 k-points, bands at 18 k-points) on 16 vCPUs.", "Together these used 5.1 vCPU-hours.", "These runs were for 3 cuts of its faces together."]}}